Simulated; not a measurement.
{"fragment": "MoO2I", "formula": "MoO2I", "face": "Mo(110)", "about": "Part of a network of reactions for the thermal atomic layer deposition of Mo on itself. The slab was cut from the crystal at rev-vdW-DF2's lattice (a = 3.149 Å), and is 6.7 Å thick, with its lowest 50% of atoms held. In rev-vdW-DF2's tests of this slab with Cl, CO and an adatom, a finer k-mesh than the energies' moved an energy of adsorption by up to 0.03 eV (1.5%), a wider cell (where the site was the same) by 0.02 eV (0.8%), and more held layers by 0.02 eV (0.9%), where the percentages are of those energies' mean size. ", "method": "Plane-wave PAW DFT. rev-vdW-DF2 made the structures and vibrations, from starts that learned potentials proposed, and r²SCAN+rVV10, optB88-vdW and RPBE are single points on those structures. optB88-vdW is close kin to rev-vdW-DF2, so their agreement shows little, and RPBE has no dispersion, so it binds large fragments too weakly. A star marks what is adsorbed. Each fragment is alone in its cell on a clean face, where a film that grows is crowded and rough. Energies are electronic, with no zero-point energy unless they say so. The slab is Mo64, with its lowest 32 atoms held, in a cell of 1.12 nm² by 22.5 Å, with a dipole correction. Its k-mesh is 2×2 shifted for structures and 3×3 for energies, which are extrapolated from a Gaussian smearing of 0.2 eV. Each energy had a search for lower electronic states. rev-vdW-DF2's also tested for a magnet, and the other methods have spin only where it found one. Free molecules and solids were relaxed in rev-vdW-DF2 too, in cells and meshes of their own, and each method has one cutoff for them and the slab. Atoms count as bonded within 1.22 times the sum of their covalent radii plus 0.1 Å, and hollows of different stacking aren't told apart. Wavenumbers are with the slab held still, so by the reduced mass the stretch of a bond to one of its atoms is too low, by up to about half where that atom is much the lighter.", "search": "The learned potential PET-MAD relaxed 112 starts, which were made by docking it at random sites. It then tried 64 changes to the lowest. Another learned potential relaxed 144 more starts. DFT relaxed 7 of the proposed structures.", "known_errors": ["Against 9 binding energies of H, O and small molecules on Ru, Rh and Ir, derived from measurements, the mean absolute error was 0.33 eV (29% of the mean size) in rev-vdW-DF2, 0.49 (43%) in r²SCAN+rVV10, 0.33 (29%) in optB88-vdW and 0.29 (25%) in RPBE. In rev-vdW-DF2, all of them were too strong. RPBE's error is mostly that of NH₃ and two alkanes, which it binds too weakly or not at all. In rev-vdW-DF2, 7 differences between them of over 0.2 eV (0.61 on average) were 25% off, and 100% had the right sign. So rev-vdW-DF2 missed our pass mark (0.2 eV and 25%, with differences under 50% off and 85% right in sign). Trends between faces are barely tested. No measured case had a halogen, a precursor or a large ligand, or was on Mo or a compound.", "In all 26 whole reactions that were checked against tabulated enthalpies (of metal halides, carbonyls and RuO₄), all four methods put the way from the gaseous precursor to the film too far uphill, by a mean 1.6 to 1.9 eV a molecule (47% to 57% of the mean size). Their spread doesn't show this error, and how it's shared among the steps is unknown.", "A random 75 early fragments were searched again, about three times as hard and from another seed. In rev-vdW-DF2 that found a state over 0.1 eV lower (3% of a mean formation energy) in 6 of them, by at most 0.8 eV. The larger ones among them had had about 50 to 65 starts on PET-MAD, where later ones have 112."], "first_starts_that_became_something_else_on_PET-MAD": {"MoO2* + I*": 53, "MoOI* + O*": 7, "MoO* + I* + O*": 1, "MoI* + 2 O*": 1}, "adsorption_energy_eV": {"reaction": "MoO2I(g) → MoO2I*", "unpaired_electrons_in_the_gas": 1, "rev-vdW-DF2": -6.31, "r²SCAN+rVV10": -6.76, "optB88-vdW": -6.22, "RPBE": -4.38, "range": "2.38 eV, 40% of their mean size (0.54 eV without RPBE)", "signs": "agree"}, "formation_energy_eV": {"reaction": "Mo(solid) + HI(g) + 2 H2O(g) → MoO2I* + 2.5 H2(g)", "rev-vdW-DF2": -4.56, "r²SCAN+rVV10": -4.86, "optB88-vdW": -4.78, "RPBE": -3.12, "range": "1.74 eV, 40% of their mean size (0.30 eV without RPBE)", "signs": "agree"}, "desorption": {"about": "Whole, by detailed balance with an ideal gas, assuming that every collision sticks with no barrier, on 15 sites a nm². It may react sooner. The adsorbate's atoms vibrate harmonically on a rigid slab, with imaginary modes and those under 50 cm⁻¹ raised to that, which understates the entropy of what is loosely bound.", "°C": [200, 300, 400], "rev-vdW-DF2_zero_point_change_on_adsorbing_eV": 0.02, "free_energy_of_adsorption_at_10_Pa_eV": {"rev-vdW-DF2": [-4.79, -4.48, -4.18], "r²SCAN+rVV10": [-5.24, -4.93, -4.62], "optB88-vdW": [-4.7, -4.39, -4.08], "RPBE": [-2.86, -2.55, -2.25]}, "log10_rate_constant_per_s": {"rev-vdW-DF2": [-47.3, -35.8, -27.7], "r²SCAN+rVV10": [-52.1, -39.7, -31.0], "optB88-vdW": [-46.3, -34.9, -26.9], "RPBE": [-26.7, -18.8, -13.2], "range": [25.4, 20.9, 17.8], "range_without_RPBE": [5.8, 4.8, 4.1]}}, "in_rev-vdW-DF2": {"bonded": "Mo to 4 Mo; I to 3 Mo; O to 3 Mo (×2)", "bonds_to_the_slab_Å": {"Mo1–Mo(s)": [2.42, 2.43, 2.74, 2.81], "I2–Mo(s)": [2.83, 2.89, 2.93], "O3–Mo(s)": [2.12, 2.14, 2.16], "O4–Mo(s)": [2.11, 2.13, 2.16]}, "own_bonds_Å": {"Mo1–O3": 2.16, "Mo1–O4": 2.18}, "bader_charge_e": -2.11, "bader_charges_e": {"Mo1": 0.53, "I2": -0.4, "O3": -1.12, "O4": -1.12}, "work_function_eV": {"clean": 4.84, "with_it": 4.36}, "d_band_centre_of_the_bonded_atoms_when_clean_eV": -0.21, "largest_move_of_a_slab_atom_Å": 0.16, "wavenumbers_cm-1": "58 60 109 120 153 235 312 326 342 376 450 459", "poses_and_their_eV_above_it_on_the_structures_mesh": [["Mo to 4 Mo; I to 3 Mo; O to 3 Mo (×2)", 0.0], ["Mo to 4 Mo; I to 3 Mo; O to 1 Mo; O to 3 Mo", 0.33], ["Mo to 4 Mo; I to 3 Mo; O to 2 Mo; O to 3 Mo", 0.47]], "structure_Å": "Mo1 0.00 0.00 1.77; I2 -1.45 3.07 2.41; O3 2.10 0.37 1.43; O4 -2.10 -0.47 1.43; Mo(s) -1.82 1.25 0.14; Mo(s) -0.87 -1.41 0.00; Mo(s) 0.91 1.37 -0.02; Mo(s) 1.87 -1.30 0.12; Mo(s) -2.80 3.86 0.05; Mo(s) 0.02 3.84 0.04; Mo(s) 3.61 1.22 0.13; Mo(s) -3.60 -1.25 0.14"}, "doubts": ["Some of these results are doubtful; see the notes after them."], "notes_on_the_results": {"doubts": ["It is 0.47 eV higher in rev-vdW-DF2 in the lowest pose found with no bond past the usual limit.", "In DFT 2 of its 7 starts didn't stay whole, and the lowest of those became MoOI* + O*, so this minimum may be a high and short-lived one, whose energy is no guide to how strongly the face binds it."]}, "run_times": ["a search for a fragment's poses with the learned potential PET-MAD (68 atoms): 442 s on 16 vCPUs (AMD EPYC).", "relaxations with a learned potential, and not DFT (68 atoms): 8 s on one shared H100.", "rev-vdW-DF2 relaxation of a slab, 8 runs (64 to 68 atoms): 29 to 211 s each on 16 vCPUs (AMD EPYC).", "rev-vdW-DF2 single point on a slab, with a search for lower electronic states, 3 runs (64 to 68 atoms): 19 to 720 s each on 16 vCPUs (AMD EPYC, Intel Xeon).", "r²SCAN+rVV10 single point on a slab, with a search for lower electronic states, 2 runs (64 to 68 atoms): 123 to 149 s each on 16 vCPUs (AMD EPYC).", "optB88-vdW single point on a slab, with a search for lower electronic states, 2 runs (64 to 68 atoms): 37 to 47 s each on 16 vCPUs (AMD EPYC).", "RPBE single point on a slab, with a search for lower electronic states, 2 runs (64 to 68 atoms): 32 to 41 s each on 16 vCPUs (AMD EPYC).", "rev-vdW-DF2 force constants of an adsorbate by finite differences in the DFT code (68 atoms): 341 s on 16 vCPUs (AMD EPYC)."]}